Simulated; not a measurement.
{"formula": "C12H14Cl2N2O8", "space_group": "P-1", "property": "spin–orbit splittings at the band edges", "method": {"name": "r²SCAN with spin–orbit coupling", "program": "dft", "known_error": "In our tests on 11 semiconductors with no atom heavier than tellurium, r²SCAN's split-off energies were typically 5% under the measured ones (in Carrier and Wei, arXiv:cond-mat/0403409), while its gaps are usually too narrow, and its spin splittings have had only one test against measurement (Sakano et al., arXiv:1205.3005)."}, "notes": ["The bands, and so the gap, were made self-consistent with spin–orbit coupling, with no atom moved.", "The crystal has an inversion, which with time reversal keeps every level twofold, so no band's spins are split.", "Coordinates of k are in the reciprocal axes of the conventional cell.", "The remaining notes are on the crystal's structure and ground state.", "In a crystal of molecules, the gap in r²SCAN+rVV10 was typically 35 to 45% narrower than by G₀W₀ in our tests."], "values": {"r²SCAN_gap_without_the_coupling_eV": 3.61, "r²SCAN_gap_with_the_coupling_eV": 3.6, "valence_top_at": "near k = (0.08, 0.42, 0)", "conduction_bottom_at": "zone-boundary point k = (0.5, −0.5, 0)", "valence_spin_splitting_meV": 0, "valence_spin_splitting_coefficient_α_eV_Å": 0, "conduction_spin_splitting_meV": 0, "conduction_spin_splitting_coefficient_α_eV_Å": 0}, "structure": {"cell": {"a": 6.059, "b": 6.519, "c": 9.696, "alpha": 98.15, "beta": 95.5, "gamma": 99.54}, "sites": [["C", "2i", 0.0437, 0.1175, 0.0255], ["C", "2i", 0.0532, 0.7483, 0.55], ["C", "2i", 0.1387, 0.1781, 0.4122], ["C", "2i", 0.1651, 0.1366, 0.2724], ["C", "2i", 0.1773, 0.7573, 0.7929], ["C", "2i", 0.2117, 0.7153, 0.6539], ["H", "2i", 0.0469, 0.7876, 0.0352], ["H", "2i", 0.0788, 0.7173, 0.4406], ["H", "2i", 0.2231, 0.1585, 0.018], ["H", "2i", 0.2673, 0.1525, 0.4901], ["H", "2i", 0.2927, 0.7338, 0.8791], ["H", "2i", 0.3068, 0.0753, 0.2341], ["H", "2i", 0.3608, 0.6543, 0.6284], ["O", "2i", 0.2392, 0.2683, 0.7588], ["O", "2i", 0.4194, 0.4914, 0.1589], ["O", "2i", 0.4268, 0.7768, 0.3412], ["O", "2i", 0.4639, 0.8404, 0.1093], ["N", "2i", 0.0087, 0.1691, 0.1734], ["Cl", "2i", 0.4819, 0.2912, 0.7872]], "relaxed_in": "r²SCAN+rVV10", "starting_structure": "a measured one from the Crystallography Open Database"}, "ground_state": {"method": "r²SCAN+rVV10", "program": "dft", "energy_above_hull_meV_per_atom": 636, "magnetic_order": "none"}, "notes_on_the_results": {"notes": ["Without the coupling, neither edge is a threefold level that lies clear of the other bands, so no split-off energy is given."]}, "run_times": {"this_property": ["r²SCAN single point, 2 runs (38 atoms): 5 s (30 k-points) and 14 s (120 k-points) on 16 vCPUs (AMD EPYC).", "r²SCAN single point with band energies, 2 runs (38 atoms, 30 k-points): 13 s (bands at 67 k-points) and 18 s (bands at 132 k-points) on 16 vCPUs (Intel Xeon).", "r²SCAN+SOC single point with band energies (38 atoms, 30 k-points, with a search for the band edges over many further k-points): 28 s on 16 vCPUs (Intel Xeon).", "Together these used 21 vCPU-minutes."]}}